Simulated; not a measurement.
{"formula": "In3Ga4Sn", "space_group": "Pmmn", "property": "relaxed structure and formation energy", "method": {"name": "r²SCAN", "program": "dft", "known_error": "On alloys and other crystals with few anions or none in our tests, it missed measured formation enthalpies by 0.05 eV per atom and volumes by 1.5% on average. Its competing phases and elements may have used any of our builds. Put on one zero, their energies agreed within 0.13 meV per atom in nine of ten, but about one magnetic run in fifty ended in another state."}, "notes": ["DFT took every step of the relaxation. No distortion of lower symmetry was looked for, except any that an order of spins or orbitals brings, so the crystal may be unstable against one.", "The values with spin–orbit coupling rest on a further run, with no atom moved. All the others leave it out.", "The hull is built from a list of measured and predicted phases of these elements, in the same method. Most of those were relaxed by a learned potential and then loosely by DFT, which in a few left the potential's cell as it was.", "The states at the Fermi level are averaged over about 0.1 eV.", "A label such as In1 counts that element's sites, in the structure's order.", "The formation energy is relative to tetragonal In, α-Ga and grey Sn.", "Our list of phases has no other structure of this formula, so none was compared.", "r²SCAN puts grey tin, the reference for Sn, about 0.1 eV per atom too far below white tin, the metal (against the real difference in Mehl et al., arXiv:2010.07168). So a metal's formation energy can be about 0.1 eV too high for each Sn atom, as our fit to measured intermetallics also finds, with a wide scatter. That changes its energy above the hull only where elemental Sn is a competing phase."], "caution": "Some of these results are doubtful; see the notes after them.", "values": {"formation_energy_eV_per_atom": 0.095, "energy_above_hull_meV_per_atom": 95, "cohesive_energy_eV_per_atom": 2.63, "band_gap_eV": 0.0, "states_at_fermi_level_per_eV_per_atom": 0.44, "unenhanced_sommerfeld_coefficient_mJ_per_K2_per_mol_of_atoms": 1.03, "density_g_per_cm3": 6.71, "volume_Å3_per_atom": 22.96, "magnetic_order": "none", "formation_energy_with_spin_orbit_eV_per_atom": 0.096, "band_gap_with_spin_orbit_eV": 0.0, "states_at_fermi_level_with_spin_orbit_per_eV_per_atom": 0.44, "dimensions_of_bonding": 3, "is_polar": false, "nearest_neighbours_Å": {"Ga–Ga": 2.57, "In–Ga": 2.9, "Ga–Sn": 2.96}, "neighbours": {"In1": "4 Ga (2 at 2.90 and 2 at 3.13 Å) and 4 In at 3.30 Å", "In2": "5 Ga (1 at 2.97, 2 at 2.99 and 2 at 3.03 Å) and 4 In (1 at 3.01, 1 at 3.15 and 2 at 3.30 Å)", "Ga1": "4 Ga at 2.70 Å, 2 Sn at 2.96 Å and 2 In at 2.97 Å", "Ga2": "8 In (2 at 2.90, 4 at 2.99 and 2 at 3.13 Å)", "Ga3": "3 Ga (1 at 2.57 and 2 at 2.70 Å), 3 Sn (1 at 3.03 and 2 at 3.19 Å) and 2 In at 3.03 Å", "Sn": "8 Ga (2 at 2.96, 2 at 3.03 and 4 at 3.19 Å)"}, "shortest_distances_of_other_pairs_Å": {"Sn–Sn": 3.68}, "lowest_mixture_of_other_formulas": [{"formula": "Ga", "share_of_atoms": 0.5}, {"formula": "In", "share_of_atoms": 0.375}, {"formula": "Sn", "share_of_atoms": 0.125}], "energy_above_that_mixture_meV_per_atom": 95}, "structure": {"origin_choice": 2, "cell": {"a": 3.995, "b": 6.16, "c": 14.927}, "sites": [["In", "2a", 0.25, 0.25, 0.0512], ["In", "4e", 0.25, 0.5055, 0.8046], ["Ga", "2a", 0.25, 0.25, 0.6358], ["Ga", "2b", 0.25, 0.75, 0.0895], ["Ga", "4e", 0.25, 0.0413, 0.3472], ["Sn", "2b", 0.25, 0.75, 0.5106]], "relaxed_in": "r²SCAN", "before_relaxation": {"source": "a calculated one from the Alexandria database", "space_group": "Pmmn", "origin_choice": 2, "cell": {"a": 4.086, "b": 6.017, "c": 15.405}, "sites": [["In", "2a", 0.25, 0.25, 0.045], ["In", "4e", 0.25, 0.5035, 0.8054], ["Ga", "2a", 0.25, 0.25, 0.6101], ["Ga", "2b", 0.25, 0.75, 0.0926], ["Ga", "4e", 0.25, 0.0229, 0.3357], ["Sn", "2b", 0.25, 0.75, 0.5347]]}}, "notes_on_the_results": {"notes": ["Started from a learned potential's guess instead, DFT relaxes the crystal into another form, which isn't clearly lower.", "No moments survive from a start with parallel spins."]}, "run_times": {"relaxation_and_ground_state": ["The learned potential PET-MAD, first guess at the structure, which DFT may not use (16 atoms): 14 s on 4 vCPUs (AMD EPYC).", "r²SCAN single point, 4 runs (16 atoms): from 22 s (100 k-points, light settings) to 28 s (24 k-points, spin-polarised) on 4 vCPUs (Intel Xeon), summing to 98 s.", "r²SCAN single point, 3 runs (16 atoms): from 8 s (100 k-points, spin-polarised, light settings) to 19 s (224 k-points) on 16 vCPUs (Intel Xeon), summing to 43 s.", "r²SCAN relaxation, 6 runs (16 atoms): from 12 s (48 k-points, 2 steps) to 59 s (112 k-points, 15 steps) on 16 vCPUs (Intel Xeon), summing to 4.1 min.", "r²SCAN single point with band energies (16 atoms, 120 k-points, bands at 138 k-points): 32 s on 16 vCPUs (Intel Xeon).", "r²SCAN single point with density of states (16 atoms, 64 k-points, 512-point k-mesh for the density of states): 15 s on 16 vCPUs (Intel Xeon).", "r²SCAN+SOC single point with density of states (16 atoms, 64 k-points, 512-point k-mesh for the density of states): 41 s on 16 vCPUs (Intel Xeon).", "Together these used 1.8 vCPU-hours."]}}